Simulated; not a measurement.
{"formula": "Ba(O2)2", "space_group": "P2_1/c", "property": "phonon spectrum", "method": {"name": "harmonic phonons by finite displacements in r²SCAN", "program": "The DFT code for the forces and phonopy 4.13 for the interpolation, with our own scripts for the force constants and sums", "known_error": "In our tests of r²SCAN on magnetic insulators, mostly with a U, the highest optical frequency at Γ, without any longitudinal shift, was typically 1% from the measured one and at worst 35% (17 crystals), and the entropy, which lacks the spins' part, up to 22% too low (4)."}, "notes": ["The force constants are from frozen waves at 8 distinct wavevectors, on a superlattice that is at least 8 Å across.", "The sums over the modes are given whether or not the crystal survives to each temperature, and leave out anharmonicity, thermal expansion and the spins' part.", "An instability between the calculated wavevectors could be missed, as could a weak one to a uniform strain.", "The Debye temperature is that of a Debye spectrum with the same mean frequency, and can lie far from the usual one, which rests on the sound waves.", "Wavevectors q are in the reciprocal axes of the conventional cell.", "The remaining notes are on the crystal's structure and ground state.", "Where the moments lie on non-metals, the gap in r²SCAN can be far narrower than a hybrid functional's.", "r²SCAN can choose the wrong magnetic order, or give one to a crystal that really has none."], "caution": "Some of these results are doubtful; see the notes after them.", "values": {"has_imaginary_modes": false, "highest_frequency_cm-1": 1235, "optical_frequencies_at_gamma_cm-1": [35, 41, 58, 65, 65, 72, 72, 79, 83, 90, 95, 99, 102, 106, 108, 112, 114, 118, 122, 130, 135, 137, 137, 142, 146, 147, 154, 155, 156, 160, 162, 185, 189, 190, 190, 195, 209, 210, 214, 219, 227, 246, 247, 253, 264, 271, 271, 281, 288, 1186, 1189, 1189, 1197, 1199, 1205, 1216, 1235], "frequencies_at_zone_boundary_cm-1": {"q = (0, 1/2, 0)": [24, 24, 29, 29, 58, 58, 64, 64, 70, 70, 80, 80, 86, 86, 103, 103, 110, 110, 116, 116, 126, 126, 127, 127, 137, 137, 143, 143, 152, 152, 155, 155, 161, 161, 187, 187, 190, 190, 208, 208, 212, 212, 229, 229, 246, 246, 258, 258, 280, 280, 289, 289, 1186, 1186, 1194, 1194, 1201, 1201, 1227, 1227], "q = (0, 0, 1/2)": [37, 37, 42, 42, 54, 54, 64, 64, 66, 66, 74, 74, 92, 92, 102, 102, 108, 108, 118, 118, 123, 123, 128, 128, 134, 134, 144, 144, 157, 157, 157, 157, 159, 159, 185, 185, 194, 194, 210, 210, 213, 213, 226, 226, 247, 247, 266, 266, 270, 270, 287, 287, 1186, 1186, 1197, 1197, 1203, 1203, 1220, 1220], "q = (0, 1/2, 1/2)": [40, 40, 44, 44, 53, 53, 64, 64, 66, 66, 83, 83, 88, 88, 101, 101, 111, 111, 113, 113, 122, 122, 127, 127, 138, 138, 140, 140, 156, 156, 157, 157, 160, 160, 187, 187, 190, 190, 209, 209, 217, 217, 224, 224, 250, 250, 254, 254, 283, 283, 284, 284, 1189, 1189, 1191, 1191, 1209, 1209, 1218, 1218], "q = (1/2, 0, 0)": [48, 52, 61, 68, 69, 72, 73, 76, 80, 81, 84, 88, 100, 100, 100, 102, 104, 113, 117, 119, 119, 123, 128, 130, 131, 137, 140, 141, 159, 163, 176, 181, 182, 187, 188, 190, 192, 196, 197, 200, 211, 212, 217, 226, 241, 244, 253, 254, 265, 268, 273, 276, 1184, 1186, 1186, 1190, 1192, 1194, 1213, 1214], "q = (1/2, 0, 1/2)": [51, 51, 68, 68, 70, 70, 78, 78, 80, 80, 87, 87, 101, 101, 107, 107, 109, 109, 120, 120, 121, 121, 126, 126, 130, 130, 137, 137, 159, 159, 179, 179, 187, 187, 191, 191, 194, 194, 197, 197, 209, 209, 222, 222, 244, 244, 249, 249, 266, 266, 274, 274, 1184, 1184, 1189, 1189, 1202, 1202, 1203, 1203], "q = (1/2, 1/2, 1/2)": [58, 58, 62, 62, 73, 73, 74, 74, 82, 82, 82, 82, 102, 102, 103, 103, 118, 118, 120, 120, 120, 120, 124, 124, 133, 133, 134, 134, 157, 157, 181, 181, 185, 185, 190, 190, 195, 195, 197, 197, 210, 210, 221, 221, 246, 246, 247, 247, 268, 268, 272, 272, 1185, 1185, 1188, 1188, 1202, 1202, 1203, 1203], "q = (1/2, 1/2, 0)": [60, 60, 63, 63, 69, 69, 72, 72, 78, 78, 86, 86, 96, 96, 103, 103, 109, 109, 113, 113, 124, 124, 128, 128, 137, 137, 142, 142, 160, 160, 178, 178, 182, 182, 190, 190, 194, 194, 201, 201, 210, 210, 221, 221, 243, 243, 253, 253, 270, 270, 272, 272, 1184, 1184, 1186, 1186, 1197, 1197, 1212, 1212]}, "dispersion_cm-1": {"(ζ, 0, 0)": {"ζ = 0": [0, 0, 0, 35, 41, 58, 65, 65, 72, 72, 79, 83, 90, 95, 99, 102, 106, 108, 112, 114, 118, 122, 130, 135, 137, 137, 142, 146, 147, 154, 155, 156, 160, 162, 185, 189, 190, 190, 195, 209, 210, 214, 219, 227, 246, 247, 253, 264, 271, 271, 281, 288, 1186, 1189, 1189, 1197, 1199, 1205, 1216, 1235], "ζ = 1/4*": [31, 33, 53, 60, 67, 68, 73, 74, 75, 82, 82, 89, 90, 97, 100, 104, 107, 110, 110, 113, 121, 124, 125, 130, 136, 139, 140, 146, 153, 155, 167, 167, 171, 172, 184, 189, 191, 194, 200, 207, 212, 212, 215, 222, 246, 250, 250, 258, 267, 269, 278, 279, 1185, 1187, 1187, 1194, 1195, 1200, 1213, 1226], "ζ = 1/2": [48, 52, 61, 68, 69, 72, 73, 76, 80, 81, 84, 88, 100, 100, 100, 102, 104, 113, 117, 119, 119, 123, 128, 130, 131, 137, 140, 141, 159, 163, 176, 181, 182, 187, 188, 190, 192, 196, 197, 200, 211, 212, 217, 226, 241, 244, 253, 254, 265, 268, 273, 276, 1184, 1186, 1186, 1190, 1192, 1194, 1213, 1214]}, "(0, ζ, 0)": {"ζ = 0": [0, 0, 0, 35, 41, 58, 65, 65, 72, 72, 79, 83, 90, 95, 99, 102, 106, 108, 112, 114, 118, 122, 130, 135, 137, 137, 142, 146, 147, 154, 155, 156, 160, 162, 185, 189, 190, 190, 195, 209, 210, 214, 219, 227, 246, 247, 253, 264, 271, 271, 281, 288, 1186, 1189, 1189, 1197, 1199, 1205, 1216, 1235], "ζ = 1/4*": [13, 15, 30, 35, 39, 59, 63, 67, 71, 74, 76, 80, 85, 96, 101, 103, 105, 111, 113, 118, 118, 124, 129, 132, 136, 138, 142, 144, 149, 153, 155, 156, 161, 162, 186, 188, 190, 190, 202, 209, 210, 214, 223, 229, 246, 247, 254, 262, 273, 278, 280, 293, 1185, 1188, 1191, 1197, 1200, 1203, 1220, 1233], "ζ = 1/2": [24, 24, 29, 29, 58, 58, 64, 64, 70, 70, 80, 80, 86, 86, 103, 103, 110, 110, 116, 116, 126, 126, 127, 127, 137, 137, 143, 143, 152, 152, 155, 155, 161, 161, 187, 187, 190, 190, 208, 208, 212, 212, 229, 229, 246, 246, 258, 258, 280, 280, 289, 289, 1186, 1186, 1194, 1194, 1201, 1201, 1227, 1227]}, "(0, 0, ζ)": {"ζ = 0": [0, 0, 0, 35, 41, 58, 65, 65, 72, 72, 79, 83, 90, 95, 99, 102, 106, 108, 112, 114, 118, 122, 130, 135, 137, 137, 142, 146, 147, 154, 155, 156, 160, 162, 185, 189, 190, 190, 195, 209, 210, 214, 219, 227, 246, 247, 253, 264, 271, 271, 281, 288, 1186, 1189, 1189, 1197, 1199, 1205, 1216, 1235], "ζ = 1/4*": [18, 23, 26, 44, 51, 53, 63, 65, 70, 71, 76, 83, 87, 98, 98, 103, 105, 111, 111, 118, 120, 123, 129, 131, 134, 136, 143, 146, 151, 155, 157, 157, 160, 161, 184, 188, 192, 195, 201, 210, 210, 214, 222, 228, 246, 251, 252, 266, 270, 273, 283, 289, 1186, 1188, 1191, 1197, 1200, 1210, 1212, 1230], "ζ = 1/2": [37, 37, 42, 42, 54, 54, 64, 64, 66, 66, 74, 74, 92, 92, 102, 102, 108, 108, 118, 118, 123, 123, 128, 128, 134, 134, 144, 144, 157, 157, 157, 157, 159, 159, 185, 185, 194, 194, 210, 210, 213, 213, 226, 226, 247, 247, 266, 266, 270, 270, 287, 287, 1186, 1186, 1197, 1197, 1203, 1203, 1220, 1220]}}, "density_of_states": {"bin_width_cm-1": 100, "percent_of_modes": [23, 41, 23, 0, 0, 0, 0, 0, 0, 0, 0, 8, 5]}, "mean_frequency_cm-1": 290, "mean_frequency_by_element_cm-1": {"Ba": 94, "O": 339}, "debye_temperature_of_the_mean_frequency_K": 556, "widest_gap_cm-1": 890, "branch_groups": [{"branches": 44, "range_cm-1": [0, 230], "kinetic_energy_percent": {"O": 73, "Ba": 27}}, {"branches": 8, "range_cm-1": [241, 293], "kinetic_energy_percent": {"O": 96}}, {"branches": 8, "range_cm-1": [1183, 1235], "kinetic_energy_percent": {"O": 100}}], "zero_point_energy_meV_per_atom": 53.9, "vibrational_free_energy_meV_per_atom": {"50 K": 53, "100 K": 49, "200 K": 30, "298 K": 1, "600 K": -125, "1000 K": -348}, "vibrational_entropy_J_per_K_mol_atoms": {"50 K": 4.1, "100 K": 11.9, "200 K": 23.9, "298 K": 31.9, "600 K": 47.3, "1000 K": 59.4}, "isochoric_heat_capacity_J_per_K_mol_atoms": {"50 K": 7.5, "100 K": 14.7, "200 K": 19.4, "298 K": 20.9, "600 K": 23.1, "1000 K": 24.1}, "isochoric_specific_heat_at_298_K_J_per_g_K": 0.518, "mean_on_site_force_constant_N_per_m": {"Ba": 91, "O": 251}, "rms_displacement_along_one_axis_at_298_K_Å": null, "rms_displacement_along_one_axis_at_0_K_Å": null, "rms_displacement_by_axis_at_298_K_Å": null}, "structure": {"cell": {"a": 4.229, "b": 10.236, "c": 8.099, "beta": 104.63}, "sites": [["Ba", "4e", 0.1848, 0.1618, 0.3193], ["O", "4e", 0.1315, 0.0728, 0.7303], ["O", "4e", 0.2267, 0.7081, 0.5076], ["O", "4e", 0.2945, 0.0129, 0.6326], ["O", "4e", 0.4209, 0.7122, 0.4024]], "relaxed_in": "r²SCAN", "starting_structure": "a calculated one from the Alexandria database"}, "ground_state": {"method": "r²SCAN", "program": "dft", "energy_above_hull_meV_per_atom": 57, "magnetic_order": "ferromagnetic", "kind_of_order_is_decided_in_this_method": false}, "notes_on_the_results": {"notes": ["No Born charges could be had, so the LO–TO splitting is left out near Γ, and the top of each band of modes may be too low. So may the highest frequency, and any gap between the bands may be too wide or not be real.", "No mode is imaginary at the wavevectors that were calculated. Between them the interpolation dips to 6i cm⁻¹ in a few modes, which is probably its own error.", "The zone's boundary is listed only where a wave doubles the cell. The softest mode there has 71% of its kinetic energy on Ba and 29% on O.", "The displacements are unsettled and may be far off, and the sums at 50 to 200 K are less sure than the rest, since they rest on the longest waves, which the interpolation makes too soft.", "The forces are those of its calculated ferromagnetic order at 0 K.", "The dispersion's lines are in the reciprocal axes of the conventional cell, and run from Γ up to the wave that doubles the primitive cell. A point with * is interpolated, which is least sure for the lowest branches, and can make a real mode imaginary. On a superlattice under 10 Å across, a low mode with * can be off by half or more, as one was in our test of HfVGe. Here the interpolation may well make the lowest modes too soft. Without the LO–TO splitting, its longitudinal modes may be too low at ζ = 0, and any interpolated point is less sure.", "The remaining notes are on the crystal's structure and ground state.", "Started from a learned potential's guess instead, DFT relaxes the crystal into another form, with space group P2_1/c and 16.13 Å³ per atom, which is 14 meV per atom lower, and which the energy above the hull doesn't count."]}, "run_times": {"this_property": ["r²SCAN single point, 139 runs (spin-polarised): from 27 s (20 atoms, 160 k-points) to 3.2 min (40 atoms, 80 k-points) on 16 vCPUs, summing to 3.7 h.", "PBEsol single point (20 atoms, 36 k-points, spin-polarised): 18 s on 4 vCPUs (AMD EPYC).", "PBEsol single point (20 atoms, 270 k-points, spin-polarised): 25 s on 16 vCPUs (AMD EPYC).", "PBEsol relaxation, 2 runs (20 atoms, spin-polarised): 15 s (128 k-points, 2 steps) and 42 s (56 k-points, 17 steps) on 16 vCPUs (AMD EPYC).", "PBEsol single point with band energies, 3 runs (20 atoms, 270 k-points, spin-polarised): from 23 s (bands at 20 k-points) to 64 s (bands at 249 k-points) on 16 vCPUs, summing to 2.0 min.", "phonopy, phonon spectrum and thermal properties from given force constants (20 atoms): 2 s on 4 vCPUs (Intel Xeon).", "phonopy, phonon density of states from given force constants (20 atoms): 1 s on 4 vCPUs (Intel Xeon).", "phonopy, phonon dispersion from given force constants (20 atoms): 1 s on 4 vCPUs (Intel Xeon).", "Together these used 60 vCPU-hours."]}}